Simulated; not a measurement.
{"material": "amorphous SiO₂/largely crystalline HfO₂ with an oxide layer of Al", "family": "dipole layers between amorphous silica and largely crystalline hafnia", "design": {"dopant": "Al", "codopant": null, "share": 50}, "added_cations_1e14_per_cm2": {"Al": 7.26}, "method": "Learned potentials made this structure. NEP89 quenched the two films, and PET-MAD relaxed them, and then, with every mass set to 25 u, melted the middle of the stack at 5000 K, held it at 3200 K for 4.5 ps, cooled it to 1400 K in 9 ps and then to 100 K, and relaxed it. r²SCAN at 500 eV (PAW, Γ point, dipole correction) then relaxed it for up to 12 steps, towards 0.12 eV/Å. Atoms tagged 0 stayed where the potentials put them, and those tagged 2 moved as one body. The undoped stacks' and crystalline oxides' values were calculated beforehand in the DFT code, with the same PAW files. A threshold shift is the vacuum step of a blank, which is the same stack with a layer of HfO₂, less this stack's.", "check_against_measurements": "This method missed its check: for six elements, differences between mean shifts were 0.32 V off, where 0.25 was allowed and predicting no change gives 0.44. That supports a large change's direction, and not its size. The other quantities are unchecked. Measured with Al alone, in other stacks: +40 mV for each 10¹⁴/cm² (Suarez-Segovia et al., IEEE Electron Device Letters), and +0.12 V for 0.56 nm of its oxide (Zheng et al., IEEE Transactions on Electron Devices, 2022).", "limits": "There is no silicon channel, gate metal or fixed charge, and the layer was put at the interface by hand. The potentials have no explicit long-range electrostatics. PET-MAD's energies favour large dipoles more than r²SCAN's do, so it probably exaggerates differences between layers. The slab's free faces can set its gap. The melt's height is fixed by an assumed volume for each oxide, which the added thickness mostly repeats.", "note": "This is one small glass. Its step scatters from glass to glass by 0.6 to 1.2 V, depending on the layer, so only the mean of many is a prediction. A state's shares are as the DFT code divides it among the atoms, and another division would give other shares.", "zero_of_the_shifts": "The blank only adds HfO₂ to HfO₂, which should shift nothing, yet its vacuum step lies 0.26 ± 0.05 V from that of the stack with no layer, for an unknown cause. So the zero of these shifts is unsure by about that much, and those from the blank were mostly more negative than the measured ones.", "threshold_shift_of_all_cells_V": {"mean": 0.183, "standard_error": 0.08, "cells": 128, "mean_from_the_stack_with_no_layer": 0.448}, "r2SCAN": {"vacuum_step_hafnia_less_silica_eV": 0.06, "slab_gap_eV": 3.832, "highest_filled_state_shares": {"O": 0.95, "Si": 0.0, "Hf": 0.02, "Al": 0.03}, "lowest_empty_state_shares": {"O": 0.67, "Si": 0.29, "Hf": 0.01, "Al": 0.03}, "threshold_shift_V": -1.7, "largest_force_left_eV_per_angstrom": 1.004, "dopants": {"Al": {"effective_coordination_number": 4.1, "oxygen_bond_angstrom": 1.785, "share_of_its_oxygens_on_Si": 0.27, "share_of_its_oxygens_on_Hf": 0.77}}, "Si_O_Si_bridges": 43, "oxygens_on_one_Si": 9, "O_O_bonds": 0}, "HSE06_on_that_structure": {"vacuum_step_hafnia_less_silica_eV": -0.03, "slab_gap_eV": 4.893}, "structure_from_the_learned_potentials": {"cell_angstrom": [10.5, 10.5, 28.0], "elements": "O O Si O Si O Si O O O O Si O Si O O Si O O O O O O Si O O O O Si O O O Si Si Si O O Si O O Si O Si O O Si Si O O Si O Si Si O Si Si O O O O O O O O O O O Si O O Si Si O O Hf Hf O O O Hf Hf O O O O Hf Hf O Hf O Hf Hf O O O O O O O Hf Hf O O O O O O O O O Hf Hf O O O Hf Hf O O Hf O Hf O O O O Hf O Hf Hf O Hf Hf O O O O O Hf O Hf O O O O O O Al O O Al O Al Al O Al Al Al O O Al O O O", "tags": "00001100111011010101000000110000100001011011001110101111010001100100101011122122111212212221211121221111211112211212122221222111222112221212122111111111111111111111", "positions_angstrom": [[2.664, 7.051, 7.283], [5.564, 3.476, 7.754], [6.219, 0.589, 6.784], [2.446, 10.055, 8.694], [5.654, 2.546, 11.053], [7.156, 10.259, 10.134], [6.163, 3.412, 6.254], [1.375, 8.033, 5.25], [6.79, 10.367, 12.797], [6.686, 6.764, 9.958], [0.306, 6.808, 11.804], [8.824, 4.387, 7.072], [5.158, 6.674, 12.26], [8.31, 10.278, 13.444], [7.292, 1.156, 7.896], [0.594, 3.907, 12.505], [5.41, 6.345, 5.76], [4.115, 7.009, 9.683], [6.736, 7.254, 5.451], [0.232, 9.36, 10.209], [0.376, 8.959, 7.501], [8.032, 5.595, 7.752], [9.531, 3.603, 8.312], [0.558, 3.048, 8.334], [3.46, 4.846, 8.332], [6.916, 9.828, 6.05], [5.482, 3.044, 12.548], [7.125, 2.399, 10.321], [0.179, 8.973, 5.903], [4.008, 6.889, 5.066], [3.392, 2.081, 8.354], [5.607, 4.732, 5.436], [1.224, 2.772, 11.44], [7.649, 8.38, 6.242], [3.836, 6.4, 8.21], [9.908, 4.815, 5.931], [5.872, 1.86, 5.787], [10.018, 0.249, 10.953], [5.21, 6.528, 7.359], [1.379, 7.515, 9.45], [9.958, 1.396, 15.378], [7.77, 8.082, 7.852], [5.324, 7.261, 10.773], [9.242, 7.03, 9.696], [9.162, 8.438, 5.604], [3.307, 0.58, 7.732], [7.861, 6.818, 8.841], [0.469, 1.323, 11.629], [9.219, 10.006, 12.11], [0.934, 4.253, 5.826], [2.728, 2.441, 11.749], [4.21, 3.451, 8.618], [7.689, 1.133, 9.461], [3.94, 1.183, 14.169], [1.249, 9.013, 8.828], [6.059, 10.219, 11.334], [0.987, 2.714, 5.204], [4.727, 3.483, 10.128], [1.383, 4.032, 7.355], [1.86, 5.415, 5.192], [4.829, 0.07, 7.48], [1.032, 3.17, 9.865], [9.291, 1.0, 9.719], [2.594, 0.757, 6.277], [7.766, 3.491, 6.272], [5.082, 0.984, 11.079], [0.278, 0.039, 5.397], [2.464, 6.873, 5.663], [5.275, 8.86, 11.071], [0.528, 1.597, 7.586], [0.075, 7.491, 10.431], [1.073, 1.298, 6.056], [10.009, 5.214, 17.089], [2.386, 10.175, 18.962], [8.854, 5.296, 18.806], [2.427, 8.634, 22.513], [0.956, 8.637, 21.12], [2.826, 9.118, 16.55], [8.927, 8.645, 20.912], [2.428, 1.632, 22.513], [8.917, 8.474, 18.71], [10.102, 10.377, 19.123], [7.56, 6.948, 19.129], [1.281, 10.386, 22.934], [5.337, 8.654, 17.637], [2.428, 5.13, 22.511], [10.344, 3.384, 21.397], [4.366, 0.97, 17.202], [7.681, 5.136, 22.497], [3.726, 6.883, 22.883], [5.09, 6.885, 21.407], [3.273, 1.585, 18.793], [3.724, 10.384, 22.888], [6.822, 1.844, 18.116], [7.065, 4.765, 17.931], [4.462, 5.649, 17.26], [8.927, 1.635, 20.915], [4.728, 3.352, 19.092], [0.959, 5.133, 21.114], [5.088, 10.384, 21.41], [3.302, 5.307, 18.88], [7.988, 7.666, 16.808], [4.909, 10.492, 19.363], [1.576, 1.555, 17.581], [3.673, 8.638, 20.927], [5.355, 3.42, 16.126], [7.637, 10.08, 18.491], [2.172, 4.195, 16.32], [3.923, 8.818, 14.174], [6.203, 8.636, 21.114], [5.092, 3.384, 21.407], [0.665, 3.368, 17.399], [9.751, 3.341, 19.099], [6.205, 1.633, 21.121], [10.316, 8.459, 17.267], [10.346, 6.885, 21.396], [3.668, 8.599, 18.799], [8.978, 6.888, 22.865], [6.535, 10.383, 22.932], [7.68, 8.636, 22.499], [8.931, 5.137, 20.912], [6.173, 6.776, 17.655], [1.28, 3.385, 22.934], [8.976, 10.388, 22.876], [3.677, 1.632, 20.927], [10.073, 6.834, 19.35], [1.067, 10.003, 17.334], [0.768, 5.481, 14.508], [7.682, 1.634, 22.503], [10.342, 10.388, 21.4], [3.725, 3.38, 22.883], [4.359, 10.393, 15.452], [8.675, 1.375, 18.754], [6.205, 5.136, 21.113], [6.536, 3.388, 22.928], [1.283, 6.882, 22.928], [2.407, 7.032, 18.655], [8.976, 3.386, 22.868], [9.984, 6.837, 15.609], [3.677, 5.131, 20.927], [3.941, 4.605, 15.572], [0.959, 1.636, 21.118], [6.537, 6.887, 22.927], [8.404, 9.041, 14.436], [6.321, 10.191, 15.936], [6.051, 7.326, 15.177], [9.431, 1.801, 16.917], [7.155, 8.632, 15.555], [3.548, 6.447, 14.745], [3.069, 3.752, 13.948], [1.374, 3.891, 14.354], [4.884, 6.819, 19.366], [2.626, 7.956, 15.116], [5.974, 3.354, 17.747], [8.836, 1.129, 14.221], [3.882, 2.484, 13.047], [4.867, 7.295, 13.882], [10.345, 5.664, 13.037], [9.012, 6.275, 13.983], [0.942, 7.932, 14.945], [5.998, 0.091, 17.871], [0.308, 2.776, 15.174], [2.095, 3.645, 18.875], [0.448, 0.166, 15.549]]}, "structure_after_r2SCAN": {"cell_angstrom": [10.5, 10.5, 28.0], "elements": "O O Si O Si O Si O O O O Si O Si O O Si O O O O O O Si O O O O Si O O O Si Si Si O O Si O O Si O Si O O Si Si O O Si O Si Si O Si Si O O O O O O O O O O O Si O O Si Si O O Hf Hf O O O Hf Hf O O O O Hf Hf O Hf O Hf Hf O O O O O O O Hf Hf O O O O O O O O O Hf Hf O O O Hf Hf O O Hf O Hf O O O O Hf O Hf Hf O Hf Hf O O O O O Hf O Hf O O O O O O Al O O Al O Al Al O Al Al Al O O Al O O O", "tags": "00001100111011010101000000110000100001011011001110101111010001100100101011122122111212212221211121221111211112211212122221222111222112221212122111111111111111111111", "positions_angstrom": [[2.664, 7.051, 7.283], [5.564, 3.476, 7.754], [6.219, 0.589, 6.784], [2.446, 10.055, 8.694], [5.546, 2.411, 11.056], [7.015, 10.127, 10.022], [6.163, 3.412, 6.254], [1.375, 8.033, 5.25], [6.711, 10.376, 12.665], [6.71, 6.726, 9.908], [0.388, 6.583, 11.752], [8.824, 4.387, 7.072], [5.244, 6.308, 12.114], [8.153, 9.988, 13.321], [7.292, 1.156, 7.896], [0.569, 3.618, 12.406], [5.41, 6.345, 5.76], [4.118, 6.987, 9.672], [6.736, 7.254, 5.451], [0.24, 9.248, 10.188], [0.376, 8.959, 7.501], [8.032, 5.595, 7.752], [9.531, 3.603, 8.312], [0.558, 3.048, 8.334], [3.46, 4.846, 8.332], [6.916, 9.828, 6.05], [5.315, 2.781, 12.586], [7.05, 2.254, 10.378], [0.179, 8.973, 5.903], [4.008, 6.889, 5.066], [3.392, 2.081, 8.354], [5.607, 4.732, 5.436], [1.253, 2.542, 11.335], [7.649, 8.38, 6.242], [3.836, 6.4, 8.21], [9.908, 4.815, 5.931], [5.872, 1.86, 5.787], [9.957, 0.088, 10.899], [5.21, 6.528, 7.359], [1.425, 7.453, 9.42], [9.91, 0.836, 15.356], [7.77, 8.082, 7.852], [5.35, 7.124, 10.751], [9.29, 6.971, 9.668], [9.162, 8.438, 5.604], [3.307, 0.58, 7.732], [7.895, 6.813, 8.831], [0.477, 1.119, 11.531], [9.128, 9.834, 12.006], [0.934, 4.253, 5.826], [2.747, 2.205, 11.662], [4.21, 3.451, 8.618], [7.616, 1.022, 9.47], [4.01, 0.447, 13.865], [1.27, 8.968, 8.822], [5.954, 10.104, 11.26], [0.987, 2.714, 5.204], [4.722, 3.45, 10.134], [1.383, 4.032, 7.355], [1.86, 5.415, 5.192], [4.829, 0.07, 7.48], [1.082, 3.087, 9.826], [9.218, 0.864, 9.694], [2.594, 0.757, 6.277], [7.766, 3.491, 6.272], [4.953, 0.848, 10.946], [0.278, 0.039, 5.397], [2.464, 6.873, 5.663], [5.254, 8.685, 11.169], [0.528, 1.597, 7.586], [0.136, 7.359, 10.422], [1.073, 1.298, 6.056], [10.025, 4.506, 17.016], [2.386, 9.484, 18.792], [8.819, 4.591, 18.678], [2.411, 7.92, 22.353], [0.941, 7.923, 20.959], [2.833, 8.506, 16.334], [8.912, 7.931, 20.752], [2.413, 0.918, 22.352], [8.976, 7.806, 18.565], [10.096, 9.703, 18.947], [7.589, 6.288, 18.905], [1.266, 9.671, 22.773], [5.334, 7.986, 17.482], [2.412, 4.416, 22.35], [10.329, 2.669, 21.237], [4.38, 0.296, 17.03], [7.666, 4.421, 22.337], [3.71, 6.168, 22.723], [5.075, 6.17, 21.247], [3.29, 0.898, 18.662], [3.709, 9.669, 22.728], [6.81, 1.153, 17.927], [7.068, 4.074, 17.74], [4.565, 5.022, 17.081], [8.912, 0.92, 20.755], [4.72, 2.666, 18.857], [0.944, 4.418, 20.954], [5.073, 9.67, 21.25], [3.296, 4.548, 18.652], [8.145, 7.11, 16.595], [4.911, 9.805, 19.2], [1.666, 0.91, 17.334], [3.658, 7.924, 20.767], [5.296, 2.769, 15.915], [7.635, 9.386, 18.357], [2.344, 3.798, 16.769], [4.002, 8.16, 14.048], [6.188, 7.921, 20.954], [5.076, 2.669, 21.246], [0.731, 2.707, 17.446], [9.761, 2.653, 19.015], [6.19, 0.918, 20.96], [10.482, 7.743, 17.186], [10.331, 6.17, 21.236], [3.666, 7.871, 18.66], [8.963, 6.173, 22.705], [6.519, 9.668, 22.772], [7.665, 7.921, 22.338], [8.916, 4.422, 20.752], [6.196, 6.134, 17.455], [1.265, 2.67, 22.774], [8.961, 9.673, 22.715], [3.662, 0.917, 20.766], [10.058, 6.129, 19.19], [1.112, 9.376, 17.163], [0.852, 4.853, 14.538], [7.667, 0.919, 22.343], [10.327, 9.673, 21.24], [3.71, 2.666, 22.722], [4.406, 9.769, 15.289], [8.63, 0.682, 18.651], [6.19, 4.421, 20.952], [6.52, 2.674, 22.768], [1.268, 6.167, 22.768], [2.434, 6.317, 18.468], [8.96, 2.672, 22.708], [10.107, 6.205, 15.706], [3.662, 4.416, 20.766], [3.856, 3.984, 15.516], [0.944, 0.921, 20.958], [6.521, 6.172, 22.766], [8.113, 8.565, 13.993], [6.35, 9.51, 15.792], [6.12, 6.639, 15.098], [9.455, 1.218, 16.89], [7.231, 7.984, 15.335], [3.59, 5.779, 14.54], [2.842, 2.884, 14.134], [1.142, 3.246, 14.061], [4.895, 6.112, 19.192], [2.679, 7.317, 14.94], [5.974, 2.667, 17.524], [8.722, 0.7, 14.249], [3.825, 1.919, 13.016], [4.952, 6.666, 13.796], [10.527, 5.484, 13.084], [9.134, 5.904, 14.017], [0.998, 7.274, 14.732], [5.998, -0.616, 17.713], [0.304, 2.181, 15.12], [2.069, 2.798, 18.993], [0.288, -0.486, 15.429]]}, "run_times": ["melt and quench of 2 cells with the learned potential PET-MAD, 64 runs (164 atoms): 2,243 to 5,578 s each on 4 vCPUs (AMD EPYC, Intel Xeon).", "r²SCAN relaxation, 128 runs (164 atoms): 92 to 671 s each on 16 vCPUs (AMD EPYC, Intel Xeon).", "HSE06 single point, 4 runs (164 atoms): 344 to 856 s each on 16 vCPUs (AMD EPYC, Intel Xeon)."]}